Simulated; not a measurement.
{"material": "amorphous SiO₂/largely crystalline HfO₂ with an oxide layer of 50% Ga and 50% In", "family": "dipole layers between amorphous silica and largely crystalline hafnia", "design": {"dopant": "Ga", "codopant": "In", "share": 50}, "added_cations_1e14_per_cm2": {"Ga": 3.63, "In": 3.63}, "method": "Learned potentials made this structure. NEP89 quenched the two films, and PET-MAD relaxed them, and then, with every mass set to 25 u, melted the middle of the stack at 5000 K, held it at 3200 K for 4.5 ps, cooled it to 1400 K in 9 ps and then to 100 K, and relaxed it. r²SCAN at 500 eV (PAW, Γ point, dipole correction) then relaxed it for up to 12 steps, towards 0.12 eV/Å. Atoms tagged 0 stayed where the potentials put them, and those tagged 2 moved as one body. The undoped stacks' and crystalline oxides' values were calculated beforehand in the DFT code, with the same PAW files. A threshold shift is the vacuum step of a blank, which is the same stack with a layer of HfO₂, less this stack's.", "check_against_measurements": "This method missed its check: for six elements, differences between mean shifts were 0.32 V off, where 0.25 was allowed and predicting no change gives 0.44. That supports a large change's direction, and not its size. The other quantities are unchecked. No measured shift was compared for Ga. No measured shift was compared for In.", "limits": "There is no silicon channel, gate metal or fixed charge, and the layer was put at the interface by hand. The potentials have no explicit long-range electrostatics. PET-MAD's energies favour large dipoles more than r²SCAN's do, so it probably exaggerates differences between layers. The slab's free faces can set its gap. The melt's height is fixed by an assumed volume for each oxide, which the added thickness mostly repeats.", "note": "This is one small glass. Its step scatters from glass to glass by 0.6 to 1.2 V, depending on the layer, so only the mean of many is a prediction. A state's shares are as the DFT code divides it among the atoms, and another division would give other shares.", "zero_of_the_shifts": "The blank only adds HfO₂ to HfO₂, which should shift nothing, yet its vacuum step lies 0.26 ± 0.05 V from that of the stack with no layer, for an unknown cause. So the zero of these shifts is unsure by about that much, and those from the blank were mostly more negative than the measured ones. This layer's mean shift is negative from the blank and positive from the stack with no layer, so the calculation doesn't show which way it moves a threshold.", "threshold_shift_of_all_cells_V": {"mean": -0.091, "standard_error": 0.069, "cells": 128, "mean_from_the_stack_with_no_layer": 0.173}, "r2SCAN": {"vacuum_step_hafnia_less_silica_eV": -2.062, "slab_gap_eV": 3.484, "highest_filled_state_shares": {"O": 0.96, "Si": 0.02, "Hf": 0.01, "Ga": 0.01, "In": 0.01}, "lowest_empty_state_shares": {"O": 0.54, "Si": 0.03, "Hf": 0.18, "Ga": 0.06, "In": 0.19}, "threshold_shift_V": 1.328, "largest_force_left_eV_per_angstrom": 0.482, "dopants": {"Ga": {"effective_coordination_number": 3.74, "oxygen_bond_angstrom": 1.843, "share_of_its_oxygens_on_Si": 0.67, "share_of_its_oxygens_on_Hf": 0.33}, "In": {"effective_coordination_number": 4.76, "oxygen_bond_angstrom": 2.117, "share_of_its_oxygens_on_Si": 0.47, "share_of_its_oxygens_on_Hf": 0.63}}, "Si_O_Si_bridges": 37, "oxygens_on_one_Si": 22, "O_O_bonds": 0}, "structure_from_the_learned_potentials": {"cell_angstrom": [10.5, 10.5, 29.0], "elements": "O O Si O O O O O O O Si O O O Si Si O O Si Si O O Si Si O O Si O Si Si O Si Si Si Si Si O Si Si O Si O Si O O O O O Si O O O O O O Si O O O O O O O Si O O Si O O O O O O Hf Hf Hf O O O Hf O O O O O Hf O O O Hf Hf Hf O O O Hf O O O O O Hf O O O O O O O Hf O O O O Hf O Hf O O Hf Hf O O O Hf O O O O O Hf O Hf Hf Hf Hf O Hf O O O Hf O Hf Ga O O O Ga Ga O O In O O O In Ga O O In O O In", "tags": "10100010110100101111011010000011100011111111101011110000100000100001011122112221211122111112122221211212212122121111121221112222222111121112222111111111111111111111", "positions_angstrom": [[8.664, 9.036, 10.126], [10.096, 2.97, 6.19], [3.642, 9.736, 13.502], [10.276, 7.886, 8.313], [8.275, 9.634, 7.67], [0.673, 5.413, 7.432], [10.123, 2.641, 13.724], [6.567, 9.819, 5.525], [0.583, 5.886, 9.746], [5.09, 10.029, 12.901], [7.968, 6.648, 6.539], [6.05, 3.87, 17.684], [10.433, 0.871, 7.734], [6.603, 4.826, 8.531], [4.911, 3.736, 11.698], [10.237, 1.318, 6.18], [4.983, 2.401, 12.612], [1.104, 10.241, 15.612], [0.696, 2.947, 12.518], [7.491, 7.075, 15.073], [8.426, 7.992, 5.683], [4.693, 4.894, 12.798], [2.008, 3.931, 17.431], [3.906, 7.888, 8.089], [1.884, 3.842, 13.192], [9.047, 0.356, 5.556], [1.273, 0.52, 8.566], [5.052, 3.951, 6.709], [8.095, 9.594, 6.057], [8.754, 8.41, 8.622], [4.506, 6.361, 14.904], [5.245, 7.691, 10.846], [3.26, 2.25, 9.898], [2.573, 0.771, 6.026], [4.541, 2.48, 7.16], [5.128, 10.182, 6.19], [4.627, 7.4, 12.34], [2.413, 0.689, 15.497], [7.632, 9.748, 11.21], [6.982, 0.717, 10.914], [6.949, 5.09, 10.065], [6.045, 6.342, 10.504], [5.147, 6.323, 13.436], [1.833, 1.967, 9.197], [2.478, 9.295, 12.492], [2.347, 10.496, 7.461], [0.012, 3.759, 11.25], [4.578, 6.407, 7.94], [10.006, 4.618, 9.983], [8.526, 5.239, 10.357], [3.544, 3.578, 10.806], [6.304, 3.858, 10.911], [7.896, 7.128, 8.108], [5.435, 1.147, 6.872], [3.135, 2.264, 6.364], [9.962, 4.317, 7.152], [8.811, 0.551, 15.744], [4.354, 2.448, 8.767], [2.32, 7.533, 7.85], [6.473, 6.124, 6.182], [8.878, 5.3, 6.429], [1.109, 0.936, 5.345], [4.18, 8.176, 9.693], [0.96, 6.769, 8.326], [9.624, 3.639, 8.599], [4.681, 8.892, 7.075], [5.628, 5.337, 7.332], [3.665, 0.877, 10.723], [3.78, 10.468, 5.266], [8.243, 9.772, 12.728], [3.698, 8.958, 14.909], [1.163, 10.003, 9.786], [5.638, 5.6, 21.723], [6.893, 2.098, 23.305], [5.054, 5.132, 16.386], [6.135, 2.164, 19.677], [8.361, 5.602, 21.91], [5.639, 2.099, 21.723], [5.601, 0.349, 23.68], [3.137, 7.34, 18.5], [5.599, 7.355, 23.679], [2.02, 9.149, 18.113], [1.752, 2.147, 15.584], [1.638, 0.395, 19.924], [0.346, 3.851, 23.671], [9.477, 7.351, 22.198], [3.154, 0.79, 14.05], [9.562, 7.455, 20.008], [7.008, 6.458, 16.543], [10.086, 2.182, 15.632], [8.453, 0.254, 18.237], [6.895, 9.097, 23.305], [7.127, 0.277, 19.902], [3.113, 2.101, 21.919], [5.641, 9.096, 21.721], [9.476, 3.85, 22.197], [0.347, 0.35, 23.672], [6.849, 7.087, 19.503], [8.363, 9.1, 21.911], [4.59, 3.692, 20.074], [6.34, 8.81, 10.981], [4.225, 7.353, 22.209], [1.217, 1.535, 11.986], [8.042, 7.349, 23.728], [2.788, 3.851, 23.731], [9.114, 7.011, 15.076], [5.6, 3.853, 23.68], [3.22, 4.214, 16.421], [8.04, 3.851, 23.723], [1.638, 9.099, 23.304], [10.167, 3.846, 20.021], [0.346, 7.35, 23.672], [4.604, 8.877, 17.94], [5.317, 3.494, 15.144], [5.88, 5.161, 19.588], [8.469, 3.365, 15.796], [0.409, 2.013, 19.552], [0.389, 5.595, 21.715], [9.932, 1.652, 17.837], [1.639, 5.598, 23.303], [6.894, 5.601, 23.304], [4.567, 5.975, 18.123], [4.615, 0.421, 19.928], [6.872, 1.468, 17.828], [9.476, 0.351, 22.199], [3.111, 9.103, 21.919], [2.787, 0.351, 23.734], [3.112, 5.602, 21.917], [0.386, 2.098, 21.717], [8.042, 0.349, 23.726], [4.227, 0.351, 22.21], [9.666, 0.274, 19.989], [8.261, 7.384, 18.181], [0.568, 9.121, 19.656], [5.847, 9.096, 19.577], [4.227, 3.853, 22.208], [4.304, 7.608, 20.112], [6.767, 2.496, 16.103], [7.228, 9.133, 17.921], [0.388, 9.096, 21.717], [8.359, 2.1, 21.91], [1.64, 2.1, 23.303], [2.785, 7.351, 23.732], [0.294, 5.721, 19.586], [7.748, 10.251, 14.406], [1.406, 7.098, 16.523], [1.943, 5.221, 18.484], [6.286, 0.714, 15.155], [0.868, 8.8, 16.621], [5.341, 0.824, 11.675], [7.232, 3.767, 19.995], [9.849, 8.988, 17.864], [5.274, 9.575, 16.066], [6.774, 6.383, 13.774], [9.572, 5.896, 17.964], [3.648, 0.647, 16.589], [3.445, 3.082, 14.218], [1.922, 0.037, 11.331], [2.054, 2.593, 18.404], [1.605, 7.345, 19.833], [10.387, 5.766, 16.007], [0.559, 3.97, 16.626], [7.028, 8.65, 15.136], [3.125, 0.513, 18.534]]}, "structure_after_r2SCAN": {"cell_angstrom": [10.5, 10.5, 29.0], "elements": "O O Si O O O O O O O Si O O O Si Si O O Si Si O O Si Si O O Si O Si Si O Si Si Si Si Si O Si Si O Si O Si O O O O O Si O O O O O O Si O O O O O O O Si O O Si O O O O O O Hf Hf Hf O O O Hf O O O O O Hf O O O Hf Hf Hf O O O Hf O O O O O Hf O O O O O O O Hf O O O O Hf O Hf O O Hf Hf O O O Hf O O O O O Hf O Hf Hf Hf Hf O Hf O O O Hf O Hf Ga O O O Ga Ga O O In O O O In Ga O O In O O In", "tags": "10100010110100101111011010000011100011111111101011110000100000100001011122112221211122111112122221211212212122121111121221112222222111121112222111111111111111111111", "positions_angstrom": [[8.523, 8.979, 10.14], [10.096, 2.97, 6.19], [3.42, 9.613, 13.475], [10.276, 7.886, 8.313], [8.275, 9.634, 7.67], [0.673, 5.413, 7.432], [9.781, 2.869, 13.673], [6.567, 9.819, 5.525], [0.554, 5.891, 9.744], [4.856, 10.092, 12.923], [7.968, 6.648, 6.539], [5.62, 4.058, 17.59], [10.433, 0.871, 7.734], [6.603, 4.826, 8.531], [4.904, 3.663, 11.623], [10.237, 1.318, 6.18], [4.957, 2.273, 12.494], [0.769, 9.537, 15.339], [0.465, 2.854, 12.518], [6.91, 7.216, 15.12], [8.426, 7.992, 5.683], [4.63, 4.745, 12.752], [1.392, 3.746, 17.581], [3.906, 7.888, 8.089], [1.805, 3.495, 13.204], [9.047, 0.356, 5.556], [1.273, 0.52, 8.566], [5.052, 3.951, 6.709], [8.095, 9.594, 6.057], [8.754, 8.41, 8.622], [3.862, 6.095, 14.753], [5.134, 7.568, 10.881], [3.193, 2.27, 9.839], [2.573, 0.771, 6.026], [4.541, 2.48, 7.16], [5.128, 10.182, 6.19], [4.26, 7.249, 12.227], [1.767, 0.298, 15.47], [7.43, 9.679, 11.164], [6.612, 0.448, 10.53], [6.92, 5.041, 10.073], [5.906, 6.209, 10.519], [4.709, 6.224, 13.4], [1.764, 2.004, 9.162], [2.341, 9.21, 12.371], [2.347, 10.496, 7.461], [0.003, 3.75, 11.22], [4.578, 6.407, 7.94], [9.98, 4.626, 9.973], [8.492, 5.232, 10.372], [3.509, 3.568, 10.767], [6.319, 3.755, 10.883], [7.896, 7.128, 8.108], [5.435, 1.147, 6.872], [3.135, 2.264, 6.364], [9.962, 4.317, 7.152], [8.12, 0.844, 15.492], [4.354, 2.448, 8.767], [2.32, 7.533, 7.85], [6.473, 6.124, 6.182], [8.878, 5.3, 6.429], [1.109, 0.936, 5.345], [4.227, 8.213, 9.676], [0.96, 6.769, 8.326], [9.624, 3.639, 8.599], [4.681, 8.892, 7.075], [5.628, 5.337, 7.332], [3.431, 0.894, 10.719], [3.78, 10.468, 5.266], [7.885, 10.091, 12.69], [3.568, 8.744, 14.796], [1.092, 9.979, 9.743], [4.776, 5.428, 21.735], [6.031, 1.926, 23.317], [4.299, 5.029, 16.361], [5.283, 1.986, 19.754], [7.499, 5.43, 21.922], [4.777, 1.926, 21.735], [4.739, 0.177, 23.692], [2.276, 7.151, 18.492], [4.737, 7.182, 23.691], [1.159, 8.976, 18.108], [0.903, 1.588, 15.749], [0.797, 0.199, 19.945], [-0.516, 3.678, 23.683], [8.615, 7.178, 22.21], [2.702, 0.582, 14.118], [8.747, 7.315, 20.024], [6.274, 6.603, 16.525], [9.526, 2.254, 15.511], [7.619, 0.16, 18.361], [6.033, 8.924, 23.317], [6.283, 0.12, 19.947], [2.251, 1.929, 21.931], [4.78, 8.923, 21.733], [8.614, 3.678, 22.209], [-0.515, 0.177, 23.684], [6.052, 6.977, 19.481], [7.501, 8.927, 21.923], [3.804, 3.539, 20.007], [6.299, 8.536, 11.334], [3.363, 7.181, 22.221], [0.708, 1.327, 12.062], [7.181, 7.176, 23.74], [1.926, 3.678, 23.743], [8.518, 7.048, 15.322], [4.738, 3.68, 23.692], [2.681, 3.867, 16.648], [7.178, 3.678, 23.735], [0.776, 8.927, 23.316], [9.361, 3.681, 20.041], [-0.516, 7.178, 23.684], [3.763, 8.697, 17.989], [4.883, 3.414, 15.18], [5.114, 5.02, 19.548], [8.023, 3.688, 15.798], [-0.398, 1.854, 19.559], [-0.473, 5.422, 21.727], [9.055, 1.553, 17.888], [0.777, 5.426, 23.315], [6.033, 5.428, 23.316], [3.789, 5.866, 18.092], [3.753, 0.238, 19.966], [6.135, 1.492, 17.889], [8.614, 0.179, 22.211], [2.249, 8.93, 21.931], [1.925, 0.179, 23.746], [2.25, 5.43, 21.929], [-0.476, 1.926, 21.729], [7.18, 0.177, 23.738], [3.365, 0.179, 22.222], [8.828, 0.118, 20.034], [7.47, 7.296, 18.148], [-0.264, 8.941, 19.661], [4.969, 8.884, 19.598], [3.366, 3.68, 22.22], [3.468, 7.41, 20.137], [6.369, 2.583, 16.203], [6.342, 9.088, 17.906], [-0.474, 8.923, 21.729], [7.497, 1.927, 21.922], [0.778, 1.928, 23.315], [1.923, 7.178, 23.744], [-0.52, 5.556, 19.597], [7.012, 10.413, 14.265], [0.541, 6.766, 16.79], [1.225, 4.999, 18.655], [5.617, 0.81, 15.276], [0.067, 8.487, 16.582], [5.122, 0.674, 11.498], [6.394, 3.575, 20.031], [9.003, 8.883, 17.843], [4.757, 9.571, 16.24], [6.278, 6.482, 13.828], [8.65, 5.68, 18.058], [2.955, 0.357, 16.621], [3.426, 2.63, 13.958], [1.667, 0.015, 11.349], [1.311, 2.377, 18.511], [0.78, 7.186, 19.871], [9.411, 5.404, 16.112], [0.027, 3.789, 16.678], [6.558, 8.803, 15.13], [2.286, 0.301, 18.529]]}, "run_times": ["melt and quench of 2 cells with the learned potential PET-MAD, 64 runs (164 atoms): 2,065 to 4,685 s each on 4 vCPUs (AMD EPYC, Intel Xeon).", "r²SCAN relaxation, 128 runs (164 atoms): 97 to 764 s each on 16 vCPUs (AMD EPYC, Intel Xeon).", "HSE06 single point, 4 runs (164 atoms): 404 to 773 s each on 16 vCPUs (AMD EPYC, Intel Xeon)."]}